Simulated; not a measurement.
{"formula": "Fe7Al", "space_group": "Fm-3m", "property": "relaxed structure and formation energy", "method": {"name": "r²SCAN", "program": "dft", "known_error": "On magnetic metals in our tests, it missed measured formation enthalpies by 0.08 eV per atom and volumes by 2% on average. Its competing phases and elements may have used any of our builds. Put on one zero, their energies agreed within 0.13 meV per atom in nine of ten, but about one magnetic run in fifty ended in another state."}, "notes": ["A learned potential took the relaxation's first steps, and DFT finished it. No distortion of lower symmetry was looked for, except any that an order of spins or orbitals brings, so the crystal may be unstable against one.", "The hull is built from a list of measured and predicted phases of these elements, in the same method. Most of those were relaxed by a learned potential and then loosely by DFT, which in a few left the potential's cell as it was.", "In our tests the cohesive energies of 22 transition metals missed by 0.4 eV per atom on average, and a compound carries its elements' errors in proportion.", "The states at the Fermi level are averaged over about 0.1 eV.", "A label such as Fe1 counts that element's sites, in the structure's order.", "The formation energy is relative to ferromagnetic bcc Fe and fcc Al.", "r²SCAN puts the magnetic metals Cr, Fe and Co too low in energy beside many of their compounds, so one that has been made can seem unstable, most of all where that element is among its competing phases. In our tests, the formation energies of CoSb, Co₂P, Zr₂Co, HfCo₂, FeGe, FeSi and Cr₃Si lay about 0.1 to 0.2 eV per atom above measured ones, but those of Pt's alloys with Cr or Fe (CrPt₃, FePt, FePt₃ and Fe₃Pt) lay about as far below.", "r²SCAN can give a metal moments that are too large, or that the real one lacks, and can choose the wrong order."], "caution": "Some of these results are doubtful; see the notes after them.", "structure": {"cell": {"a": 7.304}, "sites": [["Fe", "4a", 0, 0, 0], ["Fe", "24d", 0, 0.25, 0.25], ["Al", "4b", 0.5, 0.5, 0.5]], "relaxed_in": "r²SCAN", "before_relaxation": {"source": "a calculated one from the Alexandria database", "space_group": "Fm-3m", "cell": {"a": 7.152}, "sites": [["Fe", "4a", 0, 0, 0], ["Fe", "24d", 0, 0.25, 0.25], ["Al", "4b", 0.5, 0.5, 0.5]]}}, "values": {"formation_energy_eV_per_atom": -0.024, "energy_above_hull_meV_per_atom": 80, "cohesive_energy_eV_per_atom": 4.55, "band_gap_eV": 0.0, "states_at_fermi_level_per_eV_per_atom": 0.61, "unenhanced_sommerfeld_coefficient_mJ_per_K2_per_mol_of_atoms": 1.44, "density_g_per_cm3": 7.12, "volume_Å3_per_atom": 12.18, "magnetic_order": "ferromagnetic", "kind_of_order_is_decided_in_this_method": true, "net_moment_μB_per_formula_unit": 18.78, "dimensions_of_bonding": 3, "is_polar": false, "nearest_neighbours_Å": {"Fe–Al": 2.58, "Fe–Fe": 2.58}, "neighbours": {"Fe1": "12 Fe at 2.58 Å [cuboctahedron]", "Fe2": "10 Fe at 2.58 Å and 2 Al at 2.58 Å [cuboctahedron]", "Al": "12 Fe at 2.58 Å [cuboctahedron]"}, "lowest_mixture_of_other_formulas": [{"formula": "Fe5Al", "space_group": "C2/m", "share_of_atoms": 0.75, "formation_energy_eV_per_atom": -0.138, "structure_is_by_analogy": true}, {"formula": "Fe", "share_of_atoms": 0.25}], "energy_above_that_mixture_meV_per_atom": 80}, "notes_on_the_results": {"notes": ["In a separate calculation of its elastic constants at 0 K, a strain lowered the structure's energy, so it came out mechanically unstable. These values are for it undistorted.", "Another structure of this formula, one from Alexandria in space group I4/mmm, lies 75 meV per atom below the crystal. That structure has a formation energy of −0.099 eV per atom and 11.9 Å³ per atom, and is listed with 8 atoms in its primitive cell. On its own mesh of k-points, that structure's gap is zero in r²SCAN."]}, "run_times": {"relaxation_and_ground_state": ["The learned potential PET-OMat, first guess at the structure, which DFT may not use (8 atoms): 10 s on 4 vCPUs (AMD EPYC).", "r²SCAN single point, 12 runs: from 6 s (8 atoms, 7×7×7 k-mesh, light settings) to 32 s (16 atoms, 216 k-points, spin-polarised, light settings) on 4 vCPUs (Intel Xeon), summing to 3.3 min.", "r²SCAN single point, 2 runs (16 atoms, spin-polarised, light settings): 8 s (216 k-points) and 13 s (256 k-points) on 16 vCPUs.", "r²SCAN relaxation (8 atoms, 432 k-points, spin-polarised, 5 steps): 19 s on 4 vCPUs (Intel Xeon).", "r²SCAN relaxation (8 atoms, 432 k-points, spin-polarised, 6 steps): 24 s on 16 vCPUs (Intel Xeon).", "r²SCAN single point, 2 runs (8 atoms, spin-polarised): 20 s (7×7×7 k-mesh, light settings) and 60 s (1,024 k-points) on 4 vCPUs (Intel Xeon).", "r²SCAN relaxation (8 atoms, 7×7×7 k-mesh, spin-polarised, 7 steps): 86 s on 4 vCPUs (Intel Xeon).", "r²SCAN relaxation (8 atoms, 7×7×7 k-mesh, spin-polarised, 10 steps): 8.4 min on 16 vCPUs (Intel Xeon).", "r²SCAN relaxation, with its SCF unconverged (8 atoms, 7×7×7 k-mesh, spin-polarised, 2 steps): 32 s on 16 vCPUs (AMD EPYC).", "r²SCAN single point with band energies (8 atoms, 1,024 k-points, bands at 96 k-points, spin-polarised): 14 s on 16 vCPUs (Intel Xeon).", "Together these used 3.1 vCPU-hours."]}}